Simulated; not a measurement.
{"formula": "Mg6GaBi", "space_group": "Amm2", "property": "plasma frequency and Fermi velocity", "method": {"name": "r²SCAN", "program": "The DFT code and BoltzTraP2 26.3.1", "known_error": "In our tests on 28 metals, its plasma frequencies missed the measured ones by 13% in the median and were mostly too high, most of all in the magnets Fe and FeSn, at 1.7 and 2.6 times the measured."}, "notes": ["BoltzTraP2 interpolated the bands from 1302 irreducible k-points. The sums over the Fermi surface are at 300 K, without spin–orbit coupling. The plasma frequency is Drude's, unscreened. All electrons are taken to have one mean free path λ, which isn't calculated. Correlations that make electrons heavier are left out."], "values": {"plasma_frequency_eV": 5.65, "rms_fermi_velocity_1e5_m_per_s": 9.37, "resistivity_times_mean_free_path_1e-16_ohm_m2": 15.3, "lowest_plasma_frequency_eV": 5.17, "highest_plasma_frequency_eV": 5.9, "resistivity_times_mean_free_path_along_best_axis_1e-16_ohm_m2": 14.2, "resistivity_times_mean_free_path_along_worst_axis_1e-16_ohm_m2": 17.6}, "structure": {"cell": {"a": 5.134, "b": 6.507, "c": 10.833}, "sites": [["Mg", "2a", 0, 0, 0], ["Mg", "2a", 0, 0, 0.4962], ["Mg", "4d", 0, 0.2354, 0.2478], ["Mg", "4e", 0.5, 0.2499, 0.5782], ["Ga", "2b", 0.5, 0, 0.332], ["Bi", "2b", 0.5, 0, 0.8279]], "relaxed_in": "r²SCAN", "starting_structure": "a calculated one from the Alexandria database"}, "ground_state": {"method": "r²SCAN", "program": "dft", "energy_above_hull_meV_per_atom": 130, "magnetic_order": "none"}, "notes_on_the_results": {"notes": ["The plasma frequency is 5.90 eV along c, 5.87 along a and 5.17 along b, with a root mean square of 5.65. On their own k-mesh, these sums have 0.32 states per eV and atom at the Fermi level.", "The resistivity times λ is 14.2 × 10⁻¹⁶ Ω m² along a, 14.4 along c and 17.6 along b, with a harmonic mean of 15.3."]}, "run_times": {"this_property": ["r²SCAN single point with band energies (8 atoms, 240 k-points, bands at 80 k-points): 22 s on 4 vCPUs (AMD EPYC).", "r²SCAN single point with band energies, 6 runs (8 atoms, 240 k-points): from 19 s (bands at 195 k-points) to 45 s (bands at 1,302 k-points) on 16 vCPUs (AMD EPYC), summing to 2.6 min.", "BoltzTraP2, band interpolation and Boltzmann transport, 4 runs (8 atoms, 6 bands): from 13 s (80 irreducible k-points) to 19 s (1,302 irreducible k-points) on 4 vCPUs (AMD EPYC), summing to 65 s.", "Together these used 48 vCPU-minutes."]}}